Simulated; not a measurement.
{"property": "the formation energy and dipole of a step, from a vicinal face", "crystal": "bcc Nb", "terrace": "(110)", "step": "the step along [1-11]", "vicinal_face": "(6 5 -1)", "PBEsol_sizes_ang": {"terraces' width": 14.76, "step's period": 2.85, "step's height": 2.32}, "series": ["The step along [1-11] on Nb(110), by the terraces' width", "The step along [1-11] between (110) terraces, on the (6 5 -1) faces of bcc crystals, by the crystal"], "method": "Plane-wave PAW DFT in VASP 6.6.1, in r²SCAN+rVV10, PBEsol, RPBE and LDA, with the dataset Nb_pv (made for PBE), a cutoff of 400 eV and 0.3 eV of first-order Methfessel–Paxton smearing, from which the energies are extrapolated to none. In rVV10, b is 11.95. PBEsol relaxed the atoms, keeping their symmetry, until no force passed 0.009 eV/Å, with rough real-space projectors and 18 k-points in the whole zone. Each method's energy is a single point on that structure, stretched to the method's own bulk lattice, on 92 k-points in PBEsol and as dense a mesh in the others. Each slab's energy includes a small correction for the truncation of its Ewald sum. The runs have no spin. There is no spin–orbit, zero-point or thermal term. No reconstruction was tried, though some real faces and edges have one.", "definitions": "A vicinal face is a regular staircase of terraces and steps, each one layer high. The step's energy is the face's energy less that of its terraces, for each period or length of step, so it includes the steps' interaction at this spacing. The terraces' part is read from a straight line through the energies of relaxed flat slabs of 3 to 11 layers, whose single points have 1392 k-points, at as many Nb atoms for the area projected on the terrace. That fit, and the mean that gives the terrace's work function, weight the thicker slabs more. The dipole is the fall in the work function from the flat terrace's, times the face's area for each period of step and the vacuum's permittivity, and is positive with its positive end outward. Each slab was cut from the bulk crystal with a centre of inversion, so that its two faces are alike, and no atom is held. Lengths are in Å, and atoms are listed from the outermost in. Neighbours are those within 3.41 Å as cut. An atom's move and the mean change in its distances to them are from the slab as cut. Its d centre is the mean energy of its filled d states, relative to the Fermi level.", "known_errors": "This method missed our check against 13 measured step energies, some of which are free energies at high temperature. r²SCAN+rVV10's median error was 17% (PBEsol 11%, LDA 14%, RPBE 41%), within our mark of 20%, but only 61% of clearly different pairs came in the right order, where we asked for 80%. Its eight values on Cu, Ag, Pt and Pb were all within 20%, and two on TiN(100) within 31%. On Nb(110) it was five times the measured value, whose surface probably held oxygen. Its dipoles were 28% under the measured one on Cu(111), and 76% under on Pt(111). In PBEsol tests, steps' energies on Cu(111), Cu(100), Ru(0001), Mo(110) and Ir(111) stayed within ±1.5% in slabs 16 to 24 Å thick. Al's were up to 17% higher at 18 Å than at 24 Å with a denser k-mesh and wider smearing, and their dipoles were up to 3.5 times as large, or of the other sign. From 24 to 36 Å, four of Al's then stayed within ±3%, though their dipoles still moved by 10 to 28%. One on Ir(110) varied by ±9% from 18 to 30 Å, one on Pb(100) by ±10% from 18 to 24 Å, and one on Pb(111) by ±13% from 18 to 36 Å. On wide terraces of Cu and Ag, a k-mesh 1.7 times as dense each way moved them by 1 to 3%. Relaxing in each method moved those on Cu, Ru, Mo and TiN(100) by at most 0.5%. None of 13 steps found a lower structure when shaken in a cell twice as long.", "step_energy_meV_per_period": {"r²SCAN+rVV10": 449, "PBEsol": 437, "RPBE": 380, "LDA": 442}, "step_energy_meV_per_ang": {"r²SCAN+rVV10": 156.6, "PBEsol": 153.7, "RPBE": 131.3, "LDA": 156.5}, "agreement": "The methods agree on its sign, and their range is 16% of their mean.", "changes_in_PBEsol's_energy_per_period_in_numerical_checks": {"a slab about 13 Å thick in place of 18": "+24 meV (6%)", "a k-mesh about 1.25 times as coarse each way": "-7 meV (2%)", "the two flat slabs of the nearest thicknesses in place of the line through all": "+15 meV (3%)"}, "trial_with_spin": "In r²SCAN+rVV10, on the relaxation's k-mesh and begun with 1 μB on each transition-metal atom, the thinner slab kept up to 0.28 μB on an atom, and changed in energy by -2 meV for each period of step, with its terrace and all that lies beneath.", "vicinal_face's_surface_energy_J_per_m2": {"r²SCAN+rVV10": 2.588, "PBEsol": 2.436, "RPBE": 2.038, "LDA": 2.517}, "vicinal_face's_work_function_eV": {"r²SCAN+rVV10": 4.41, "PBEsol": 4.37, "RPBE": 4.13, "LDA": 4.55}, "step_dipole_debye_per_period": {"r²SCAN+rVV10": 0.325, "PBEsol": 0.279, "RPBE": 0.291, "LDA": 0.255}, "change_in_PBEsol's_dipole_on_the_thinner_slab": "+0.008 debye (3%)", "in_PBEsol": {"missing_neighbours_per_period_beyond_the_terraces'": 2.0, "estimate_from_the_terrace's_energy_and_square_roots_of_neighbour_counts_meV_per_period": 608, "fall_in_the_step's_energy_by_relaxation_meV_per_period": 143, "slab": {"face": "(6 5 -1)", "atoms": {"Nb": 43}, "thickness_in_the_terrace's_layers": 7.8, "cell_ang": [[2.846, 0.0, 0.0], [0.949, 14.938, 0.0], [0.0, 0.0, 29.5]], "upper_face's_atoms_that_lack_neighbours": ["Nb at 2.81 10.69 23.28; 8 neighbours; moved by -0.04 -0.16 -0.23; bonds -3.2%; d centre -1.46 eV", "Nb at 1.86 8.17 22.96; 10 neighbours; moved by -0.04 -0.02 -0.13; bonds -1.6%; d centre -1.54 eV", "Nb at 0.96 5.55 22.55; 10 neighbours; moved by +0.01 +0.01 -0.13; bonds -1.1%; d centre -1.49 eV", "Nb at 2.84 2.90 22.19; 10 neighbours; moved by -0.01 +0.01 -0.07; bonds -1.2%; d centre -1.50 eV", "Nb at 1.96 0.31 21.86; 10 neighbours; moved by +0.06 +0.07 +0.01; bonds -0.7%; d centre -1.46 eV", "Nb at 1.89 12.54 21.48; 12 neighbours; moved by -0.01 +0.01 +0.05; bonds +0.1%; d centre -1.56 eV"]}}, "terrace's_surface_energy_J_per_m2": {"r²SCAN+rVV10": 2.451, "PBEsol": 2.299, "RPBE": 1.923, "LDA": 2.377}, "terrace's_work_function_eV": {"r²SCAN+rVV10": 4.7, "PBEsol": 4.62, "RPBE": 4.38, "LDA": 4.78}, "bulk_lattices_ang": {"r²SCAN+rVV10": {"a": 3.314}, "PBEsol": {"a": 3.286}, "RPBE": {"a": 3.341}, "LDA": {"a": 3.265}}, "run_times": ["r²SCAN+rVV10 fit of a bulk lattice, in VASP (1 atoms): 153 s on 16 vCPUs (AMD EPYC).", "PBEsol fit of a bulk lattice, in VASP (1 atoms): 35 s on 16 vCPUs (AMD EPYC).", "RPBE fit of a bulk lattice, in VASP (1 atoms): 37 s on 16 vCPUs (AMD EPYC).", "LDA fit of a bulk lattice, in VASP (1 atoms): 24 s on 16 vCPUs (Intel Xeon).", "PBEsol relaxation of a slab, in VASP, 2 runs (31 to 43 atoms): 969 to 2,210 s each on 32 vCPUs (AMD EPYC).", "r²SCAN+rVV10 single point of a slab, in VASP, 3 runs (31 to 43 atoms): 262 to 4,209 s each on 32 vCPUs (AMD EPYC).", "PBEsol relaxation of a slab, in VASP, 9 runs (3 to 11 atoms): 100 to 1,604 s each on 16 vCPUs (AMD EPYC).", "r²SCAN+rVV10 single point of a slab, in VASP, 12 runs (3 to 11 atoms): 280 to 6,670 s each on 16 vCPUs (AMD EPYC, Intel Xeon).", "PBEsol single point of a slab, in VASP, 3 runs (31 to 43 atoms): 1,540 to 2,645 s each on 32 vCPUs (AMD EPYC).", "PBEsol single point of a slab, in VASP, 13 runs (3 to 11 atoms): 116 to 1,788 s each on 16 vCPUs (AMD EPYC, Intel Xeon).", "RPBE single point of a slab, in VASP (43 atoms): 2,323 s on 32 vCPUs (AMD EPYC).", "RPBE single point of a slab, in VASP, 14 runs (3 to 11 atoms): 83 to 1,673 s each on 16 vCPUs (AMD EPYC, Intel Xeon).", "LDA single point of a slab, in VASP (43 atoms): 2,510 s on 32 vCPUs (Intel Xeon).", "LDA single point of a slab, in VASP, 13 runs (3 to 11 atoms): 87 to 1,884 s each on 16 vCPUs (AMD EPYC, Intel Xeon)."]}